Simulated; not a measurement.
{"formula": "Y2Ni3CuSn4", "space_group": "P-4m2", "property": "optical response and colour of a metal", "method": {"name": "r²SCAN", "program": "dft", "known_error": "In our tests on 21 metals, its reflectance near 633 nm missed the measured one by 4 percentage points in the median, but by 19 to 28 in copper, TiN and AuAl₂, and in an earlier test by 38 in VN."}, "notes": ["The spectrum is that of independent particles, without local fields or spin–orbit coupling. The free electrons' damping isn't calculated, but taken as 0.1 eV. The transitions between bands are smeared by 0.1 eV, and their lifetimes, which would smooth peaks and dips, are left out.", "A reflectance is a flat surface's at normal incidence, and the colour is that of its mirror reflection in daylight. They and ε are means over polarisations. The film is free-standing and has that mean ε, and the sunlight is AM1.5G. The sphere is far smaller than the wavelength, and a value for a range is a mean over photon energy. The dip is the lowest clear local minimum from 390 to 750 nm, and its place is only rough.", "The lowest plasmon is taken as the first energy at which ε₁ rises through zero with an ε₂ under 2, or under 5 if that zero is sharp. The strongest peak of energy loss can lie far higher. Over 8 eV ε₁ often grazes zero, so the plasmon can be many eV wide, and another zero could have counted. Its energy hasn't been tested against measurement."], "structure": {"cell": {"a": 4.341, "c": 10.237}, "sites": [["Y", "2g", 0, 0.5, 0.2409], ["Ni", "1a", 0, 0, 0], ["Ni", "2g", 0, 0.5, 0.6284], ["Cu", "1b", 0.5, 0.5, 0], ["Sn", "1c", 0.5, 0.5, 0.5], ["Sn", "1d", 0, 0, 0.5], ["Sn", "2g", 0, 0.5, 0.8688]], "relaxed_in": "r²SCAN", "starting_structure": "a guess, made by putting other elements into a known structure and scaling its cell"}, "values": {"unscreened_plasma_energy_of_free_electrons_eV": 4.97, "least_unscreened_plasma_energy_over_polarisations_eV": 4.56, "polarisation_of_plasmon_and_onset": "across c", "lowest_plasmon_eV": 14.54, "interband_onset_eV": null, "reflectance_percent": {"450 nm": 42, "550 nm": 43, "633 nm": 43, "650 nm": 45}, "permittivity_at_633_nm": {"ε1": 0.03, "ε2": 11}, "dip_in_reflectance": {"wavelength_nm": 600, "reflectance_percent": 41}, "interband_ε2": {"0.5 eV": 48, "0.75 eV": 32, "1 eV": 19, "1.25 eV": 14, "1.5 eV": 13, "2 eV": 11, "3 eV": 13, "5 eV": 9.2}, "colour_CIELAB": {"L*": 71, "a*": 0, "b*": 0, "C*": 0}, "sunlight_absorbed_by_an_opaque_piece_percent": 44, "daylight_through_a_10_nm_film_percent": 35, "width_of_hyperbolic_range_eV": 0.0, "absorption_of_a_small_sphere_in_water_um2_per_um3": {"400 to 700 nm": 17, "700 to 1350 nm": 8.3}, "mean_interband_ε2_from_800_to_2500_nm": 23}, "ground_state": {"method": "r²SCAN", "program": "dft", "energy_above_hull_meV_per_atom": 28, "magnetic_order": "none"}, "notes_on_the_results": {"notes": ["The free electrons' plasma energy is 4.97 eV (5.2 across c and 4.6 along c). The plasmon is given for light polarised across c, where the crystal conducts best. That polarisation's ε₁ first rises through zero at 1.50 eV, but with an ε₂ of 16 that is too damped to count as a plasmon. The lowest zero that is sharp, or has little loss, is the plasmon at 14.54 eV.", "For light polarised across c, the ε₂ of the transitions between bands is already over 1 at 0.3 eV, the lowest energy that is looked at, so no onset is given. A clear window, in which it stays under 1 just above the plasmon, is looked for only where the plasmon lies under 5 eV.", "At 633 nm, by axis, ε is −0.65 + 13i across c and 1.4 + 8.3i along c. Depending on the polarisation, it reflects 47% across c and 36% along c, a contrast of 11 points.", "The absorption of a small sphere of it in water has no strong, clear peak between 0.5 and 5 eV, but rises to 55 μm² per μm³ by 5 eV. The sphere's plasmon needs ε₁ near −3.5 and a small ε₂.", "From 3.54 eV to 4.19 eV, ε₁ is negative for one polarisation and positive for another, and that is the widest of several such stretches. But to count as hyperbolic it has to be larger in size than ε₂ in both, and no such range is 0.05 eV wide. Within that stretch it comes nearest at 3.81 eV, where ε is 1.1 + 11i across c and −1.0 + 11i along c."]}, "run_times": {"this_property": ["r²SCAN single point with independent-particle optics (10 atoms, 294 k-points, 147-point k-mesh for the optics, 159 bands, k·p interpolation between the k-points): 90 s on 4 vCPUs (AMD EPYC)."]}}